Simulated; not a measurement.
{"formula": "NiGa2SnO6", "space_group": "R3", "property": "surface energy and band edges", "of": {"face": "(0 0 0 1)", "terminations": ["Ni, with 3 O at 0.87 Å beneath it as cut", "Ga, with 3 O at 0.87 Å beneath it as cut"]}, "method": {"name": "r²SCAN+U (U = 2.4 eV on Ni) on a slab", "program": "dft"}, "notes": ["The cut breaks 13.2 Ga–O (2.09 Å) and 13.2 Ni–O (2.11 Å) bonds per nm², for the two new faces together.", "The slab's two sides differ, so its energy and stress are their means, and any pair of numbers is in the order of the terminations.", "With a U, the d or f electrons at a face may have several states, and no other was sought.", "The slab is bare and stoichiometric. A learned potential (PET-OMat) chose its cut.", "The values leave out spin–orbit coupling.", "The remaining notes are on the crystal's structure and ground state.", "In our tests on oxides of divalent Mn or Ni, the gap in r²SCAN with a U was mostly too narrow, by up to 1.8 eV.", "r²SCAN+U can choose the wrong magnetic order, or give one to a crystal that really has none."], "caution": "Some of these results are doubtful; see the notes after them.", "values": {"mean_surface_energy_J_per_m2": null, "ionisation_energy_eV": null, "electron_affinity_eV": null}, "structure": {"cell": {"a": 5.116, "c": 13.731}, "sites": [["Ni", "3a", 0, 0, 0], ["Ga", "3a", 0, 0, 0.2107], ["Ga", "3a", 0, 0, 0.7065], ["Sn", "3a", 0, 0, 0.4978], ["O", "9b", 0.0384, 0.3548, 0.7702], ["O", "9b", 0.0421, 0.6845, 0.2697]], "relaxed_in": "r²SCAN+U (U = 2.4 eV on Ni)", "starting_structure": "a calculated one from the Alexandria database", "slab": {"atoms": 60, "thickness_A": 27.5, "surface_cell": {"a": 5.12, "b": 5.12, "gamma": 120.0}}}, "ground_state": {"method": "r²SCAN+U", "program": "dft", "energy_above_hull_meV_per_atom": 76, "magnetic_order": "antiferromagnetic"}, "notes_on_the_results": {"notes": ["As cut, the slab has an electric field inside, from a polar cut or from charge that passes between its sides, and it wasn't relaxed. Another termination of this face needn't have one. Such a field tilts a slab's levels, and makes its energy depend on its thickness. So its figures are unreliable, and none is given as a value."], "on_the_method": {"known_error": "None applies, since it gives no value."}}, "run_times": {"this_property": ["The learned potential PET-OMat, first guess at the structure, which DFT may not use (20 atoms): 9 s on 4 vCPUs (AMD EPYC).", "The learned potential PET-OMat, screening and relaxations of candidate slabs, 8 runs: from 12 s (at most 96 atoms) to 5.9 min (at most 200 atoms, 7 faces) on 16 vCPUs, summing to 18 min.", "r²SCAN+U single point, 19 runs (spin-polarised): from 26 s (60 atoms, 16 k-points, cell with vacuum) to 17 min (120 atoms, 44 k-points, cell with vacuum) on 16 vCPUs, summing to 75 min.", "r²SCAN+U single point, 5 runs (20 atoms, spin-polarised): from 51 s (48 k-points) to 94 s (90 k-points) on 4 vCPUs (Intel Xeon), summing to 5.8 min.", "r²SCAN+U single point (180 atoms, 33 k-points, spin-polarised, cell with vacuum): 34 min on 32 vCPUs (Intel Xeon).", "r²SCAN+U relaxation in a fixed cell, 2 runs (4 k-points, spin-polarised, cell with vacuum, 6 steps): 83 s (80 atoms) and 3.3 min (120 atoms) on 16 vCPUs.", "r²SCAN+U single point with band energies (120 atoms, 9 k-points, bands at 17 k-points, spin-polarised, cell with vacuum): 10 min on 16 vCPUs (Intel Xeon).", "r²SCAN+U single point with band energies (20 atoms, 32 k-points, bands at 1 k-point, spin-polarised): 22 s on 4 vCPUs (Intel Xeon).", "HSE06 single point with band energies (20 atoms, 32 k-points, bands at 2 k-points, spin-polarised): 87 s on 16 vCPUs (AMD EPYC).", "HSE06 single point (80 atoms, 4 k-points, spin-polarised, cell with vacuum): 3.8 min on 16 vCPUs (AMD EPYC).", "Together these used 49 vCPU-hours.", "These runs were for 7 cuts of its faces together."]}}